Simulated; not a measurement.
{"formula": "BaPtTe", "space_group": "P-6m2", "property": "optical response and colour of a metal", "method": {"name": "r²SCAN+rVV10", "program": "dft", "known_error": "In our tests on 21 metals, its reflectance near 633 nm missed the measured one by 4 percentage points in the median, but by 19 to 28 in copper, TiN and AuAl₂, and in an earlier test by 38 in VN."}, "notes": ["The spectrum is that of independent particles, without local fields or spin–orbit coupling. The free electrons' damping isn't calculated, but taken as 0.1 eV. The transitions between bands are smeared by 0.1 eV, and their lifetimes, which would smooth peaks and dips, are left out.", "A reflectance is a flat surface's at normal incidence, and the colour is that of its mirror reflection in daylight. They and ε are means over polarisations. The film is free-standing and has that mean ε, and the sunlight is AM1.5G. The sphere is far smaller than the wavelength, and a value for a range is a mean over photon energy."], "caution": "Some of these results are doubtful; see the notes after them.", "values": {"unscreened_plasma_energy_of_free_electrons_eV": null, "polarisation_of_plasmon_and_onset": "none, as they are those of the mean ε", "lowest_plasmon_eV": null, "interband_onset_eV": null, "reflectance_percent": {"450 nm": 41, "550 nm": 45, "633 nm": 38, "650 nm": 37}, "permittivity_at_633_nm": {"ε1": 15, "ε2": 7.1}, "interband_ε2": {"0.5 eV": 14, "0.75 eV": 6.1, "1 eV": 5.9, "1.25 eV": 5.7, "1.5 eV": 5.5, "2 eV": 8.0, "3 eV": 11, "5 eV": 5.1}, "colour_CIELAB": {"L*": 72, "a*": -6, "b*": 2, "C*": 7}, "sunlight_absorbed_by_an_opaque_piece_percent": 63, "daylight_through_a_10_nm_film_percent": 30, "width_of_hyperbolic_range_eV": 0.0, "absorption_of_a_small_sphere_in_water_um2_per_um3": {"400 to 700 nm": 11, "700 to 1350 nm": 2.8}, "mean_interband_ε2_from_800_to_2500_nm": 6.6}, "structure": {"cell": {"a": 4.645, "c": 4.599}, "sites": [["Ba", "1a", 0, 0, 0], ["Pt", "1d", "1/3", "2/3", 0.5], ["Te", "1f", "2/3", "1/3", 0.5]], "relaxed_in": "r²SCAN+rVV10", "starting_structure": "a calculated one from the Alexandria database"}, "ground_state": {"method": "r²SCAN+rVV10", "program": "dft", "energy_above_hull_meV_per_atom": 123, "magnetic_order": "none"}, "notes_on_the_results": {"notes": ["In this method it is a semimetal, whose few free carriers depend on how the Fermi level is smeared. Their plasma energy comes out about 1.3 eV (1.6 across c and 0.6 along c), which is too rough to count as a value, and the plasmon gets none either.", "Up to 8 eV, the mean ε₂ of the transitions between bands has local peaks of 17 at 2.3 eV and 11 at 7.0 eV. It is already over 1 at 0.3 eV, the lowest energy that is looked at, so no onset is given.", "At 633 nm, depending on the polarisation, it reflects 41% across c and 31% along c, a contrast of 10 points.", "Between 0.5 and 5 eV, a small sphere of it in water absorbs with its most prominent peak at 4.48 eV, where its cross-section for each volume is 55 μm² per μm³ and ε is −0.19 + 6.3i for the polarisation that absorbs most. The sphere's plasmon needs ε₁ near −3.5 and a small ε₂.", "From 6.96 eV to 7.48 eV, ε₁ is negative for one polarisation and positive for another, and that is the widest of several such stretches. But to count as hyperbolic it has to be larger in size than ε₂ in both, and no such range is 0.05 eV wide. Within that stretch it comes nearest at 7.03 eV, where ε is −2.8 + 11i across c and 1.7 + 7.0i along c."]}, "run_times": {"this_property": ["r²SCAN+rVV10 single point with independent-particle optics (3 atoms, 10×10×10 k-mesh, 58 bands, k·p interpolation between the k-points): 45 s on 4 vCPUs (Intel Xeon)."]}}